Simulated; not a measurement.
{"formula": "AcCuSb2", "space_group": "P4/nmm", "property": "Bader charges", "method": {"name": "r²SCAN+rVV10, with Bader's analysis of the density", "program": "our DFT code", "known_error": "In our tests on over 100 crystals, our DFT code's and VASP's mean charges of an element differed by 0.01 e in the median, and by about 0.3 e at most, in perchlorates, where our DFT code's match a calculation with all the electrons."}, "notes": ["Sites are numbered by element in the order of the structure's list, and are given only where an element's atoms differ by 0.05 e or more.", "A Bader charge is not an oxidation state: in a salt it's usually smaller, and in an alloy it also counts how the atoms share the space.", "Our own script averages the atoms' charges, and gives any maximum of the density on a bond between two like atoms of a non-metal or metalloid to those atoms.", "Electrons between the atoms, as in an electride, count as an atom's unless the density has a maximum there.", "The values leave out spin–orbit coupling."], "values": {"mean_charges_e": {"Ac": 1.68, "Cu": -0.08, "Sb": -0.8}, "charges_of_unlike_sites_e": {"Sb1": -0.63, "Sb2": -0.97}, "mean_basin_volumes_Å3": {"Ac": 26.0, "Cu": 15.4, "Sb": 32.5}}, "structure": {"origin_choice": 2, "cell": {"a": 4.426, "c": 10.855}, "sites": [["Ac", "2c", 0.25, 0.25, 0.2488], ["Cu", "2a", 0.75, 0.25, 0], ["Sb", "2b", 0.75, 0.25, 0.5], ["Sb", "2c", 0.25, 0.25, 0.8636]], "relaxed_in": "r²SCAN+rVV10", "starting_structure": "a calculated one from the Open Quantum Materials Database"}, "ground_state": {"method": "r²SCAN+rVV10", "program": "our DFT code", "energy_above_hull_meV_per_atom": 0, "magnetic_order": "none"}, "run_times": {"this_property": ["Our DFT code, r²SCAN+rVV10 single point with Bader charges (8 atoms, 384 k-points): 59 s on 4 vCPUs (Intel Xeon)."]}}